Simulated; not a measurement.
{"formula": "Ni(CO3)(O2)", "space_group": "P1", "property": "band gap", "method": {"name": "HSE06, without phonons or spin–orbit coupling", "program": "dft", "known_error": "In our tests on 44 magnetic insulators of 3d metals, HSE06 missed the measured gap, mostly an edge of absorption, by 0.7 eV on average, and was usually too wide."}, "notes": ["Those differ slightly, which adds to the error of any difference between the runs, and can by itself fail a check.", "Whether the gap is direct is judged in the zone of the magnetic cell, which is twice as large as the crystal's primitive cell and folds its bands.", "Excitations within a partly filled d shell can absorb light far below this gap.", "The remaining notes are on the crystal's structure and ground state.", "r²SCAN+U+rVV10 can choose the wrong magnetic order, or give one to a crystal that really has none."], "caution": "The crystal's structure or ground state is in some doubt; see the notes after the results.", "values": {"band_gap_eV": 3.34, "gap_type": "indirect", "least_direct_gap_eV": 3.41, "sizes_of_the_largest_moments_within_atomic_spheres_μB": {"Ni": 1.66, "O": 0.61}}, "structure": {"cell": {"a": 3.1, "b": 4.473, "c": 5.8, "alpha": 80.76, "beta": 82.14, "gamma": 86.7}, "sites": [["Ni", "1a", 0, 0, 0], ["C", "1a", 0.5798, 0.433, 0.096], ["O", "1a", 0.0431, 0.7013, 0.5702], ["O", "1a", 0.1497, 0.9183, 0.6466], ["O", "1a", 0.4975, 0.31, 0.9164], ["O", "1a", 0.492, 0.7194, 0.0993], ["O", "1a", 0.782, 0.2736, 0.2485]], "relaxed_in": "r²SCAN+U+rVV10 (U = 2.4 eV on Ni)", "starting_structure": "a calculated one from the Alexandria database"}, "ground_state": {"method": "r²SCAN+U+rVV10", "program": "dft", "energy_above_hull_meV_per_atom": 144, "band_gap_eV": 1.84, "magnetic_order": "antiferromagnetic"}, "notes_on_the_results": {"notes": ["The remaining notes are on the crystal's structure and ground state.", "The crystal holds O₂ or O₃ units that are hardly reduced. They gain from oxygen's fitted energy without having reacted, so it looks more stable than it is."]}, "run_times": {"this_property": ["HSE06 single point with band energies (14 atoms, 60 k-points, bands at 10 k-points, spin-polarised): 3.5 min on 16 vCPUs (Intel Xeon).", "PBEsol+U single point (14 atoms, 18 k-points, spin-polarised): 13 s on 4 vCPUs (Intel Xeon).", "PBEsol+U single point (14 atoms, 18 k-points, spin-polarised): 18 s on 16 vCPUs (Intel Xeon).", "HSE06 single point with band energies, 2 runs (14 atoms, 60 k-points, bands at 10 k-points, spin-polarised): 5.2 to 18 min each on 16 vCPUs (Intel Xeon).", "PBEsol+U search for the lowest filling of the orbitals (14 atoms, 18 k-points, spin-polarised, light settings): 8 s on 4 vCPUs (Intel Xeon).", "Together these used 7.3 vCPU-hours."]}}